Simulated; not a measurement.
{"material": "amorphous Sb₁₆Te₅₇S₂₇", "family": "selector and phase-change alloys", "design": {"base": "Te", "second": "S", "second_percent": 27, "third": "Sb", "third_percent": 16, "fourth": null, "fourth_percent": 0}, "nominal_atomic_percent": {"S": 27.0, "Sb": 16.0, "Te": 57.0}, "method": "One cell of this glass, which learned potentials quenched from the melt and DFT then relaxed. One cell's values scatter about the glass's. The melts were cooled under a load, which was chosen to bring six trial glasses near their measured densities. So fast a quench leaves more disorder than a real glass has, and the composition may really crystallise or unmix. VASP then calculated the cells in r²SCAN+rVV10 at one k-point, without spin. A cell counts as relaxed if no force is over 0.15 eV/Å. A learned potential proposes how the ions follow a strain or a field, and directions in which it slides are pinned. That can leave one cell's modulus a fifth too high. The moduli are Voigt's averages, an upper bound. Neighbours are counted within 0.4 Å of the sum of their covalent radii but not across four-membered rings, and their means are over the atoms. The mean bond length averages each kind of bond's median. The formation energy is from the elements' crystals and molecules, whose runs had their own cutoff and k-meshes, with no correction. The electrons' responses are plain r²SCAN's. The spectrum is of independent electrons on a finer mesh, with the empty bands raised by HSE06's shift. Tauc's line is fitted where α is 100,000 to 400,000 per cm. The index is at 1550 nm, from that spectrum alone. The index leaves out the defects' absorption, below the Tauc gap or under 0.25 eV in r²SCAN. A nearly gapless cell's index can be a fifth from the others'.", "check_against_measurements": {"summary": "Against measurements on chalcogenide films and glasses, this method's mean error, and its root-mean-square error in a change, were: density 3% low and 4% (32 cases, and 1 with no value); Young's modulus 14% low and 20% (32 cases); index 7% high and 11% (18 cases); dielectric constant κ 4% high and 24% (8 cases, and 2 with no value); Tauc gap 22% low and 29% (27 cases). Over amorphous materials of all sorts, they were 1% high and 2% for 50 bond lengths, and 1% high and 13% for 53 coordination numbers. Between like materials the Tauc gap did no better than predicting no change. There were too few cases to judge dielectric constant κ. No formation energy or thermal conductivity was compared.", "properties": {"density": {"bar": "met", "least_change_taken_as_resolved": "10%"}, "Young's modulus": {"bar": "missed, with an error in a change of 20%, against a bar of 13% and 44% for predicting no change", "least_change_taken_as_resolved": "22%"}, "refractive index": {"bar": "missed, with an error in a change of 11%, against a bar of 3.5% and 22% for predicting no change", "least_change_taken_as_resolved": "13%"}, "mean bond length": {"bar": "missed, with an error in a change of 2.7% among films, against a bar of 2% and 22% for predicting no change", "least_change_taken_as_resolved": "4%"}, "mean coordination number": {"bar": "missed, with an error in a change of 13% (15% among films), against a bar of 10% and 69% for predicting no change", "least_change_taken_as_resolved": "17%"}}, "failed": {"Tauc gap, between like materials": "an error in a change of 29%, against a bar of 9% and 24% for predicting no change"}}, "atoms_in_the_cell": {"S": 27, "Sb": 16, "Te": 57}, "density_g_per_cm3": 5.058, "mean_coordination": 2.34, "mean_bond_length_angstrom": 2.688, "formation_energy_ev_per_atom": 0.01, "failures": ["It gave no elastic constants. The learned potential, which proposes the ions' moves, kept sliding into other minima."], "structure_from_the_learned_potential": {"cubic_cell_side_angstrom": 14.687, "positions_angstrom": {"S": [[9.911, 12.076, 5.993], [10.178, 0.416, 7.719], [6.901, 0.62, 1.732], [0.078, 2.102, 7.064], [8.054, 12.908, 9.195], [9.773, 8.84, 8.226], [14.056, 3.317, 10.286], [1.539, 4.644, 5.493], [8.716, 2.938, 3.704], [8.419, 9.338, 4.791], [6.216, 5.416, 13.624], [6.038, 4.513, 5.627], [3.587, 1.961, 6.005], [1.599, 9.427, 13.599], [4.859, 10.261, 12.019], [4.589, 10.086, 1.806], [7.242, 0.03, 5.524], [3.672, 3.474, 2.835], [13.15, 13.391, 7.473], [5.16, 6.517, 1.984], [9.373, 5.948, 5.537], [2.815, 3.15, 9.289], [1.591, 11.638, 7.276], [2.582, 12.682, 11.792], [8.098, 12.156, 3.255], [10.665, 13.946, 11.253], [0.834, 0.086, 10.143]], "Sb": [[10.475, 9.596, 6.074], [8.429, 3.716, 6.084], [1.862, 2.51, 4.296], [5.372, 2.468, 4.358], [3.773, 8.191, 0.626], [1.654, 2.175, 11.192], [10.503, 12.761, 8.353], [0.749, 4.177, 8.314], [7.213, 12.205, 5.587], [2.449, 10.265, 11.308], [8.673, 0.446, 3.502], [8.757, 0.605, 9.722], [14.191, 11.813, 5.992], [7.319, 7.126, 4.986], [6.274, 12.898, 1.76], [13.609, 1.091, 9.001]], "Te": [[9.813, 10.753, 11.721], [11.979, 14.549, 4.309], [4.365, 10.628, 8.277], [0.472, 11.226, 0.029], [1.349, 7.982, 2.69], [11.943, 7.748, 3.772], [2.976, 5.151, 12.953], [12.875, 2.931, 1.266], [12.621, 11.041, 13.262], [13.573, 9.558, 2.217], [8.065, 2.5, 12.628], [8.297, 5.446, 9.126], [8.116, 6.572, 2.004], [7.868, 9.189, 0.7], [11.787, 4.838, 12.782], [2.744, 7.648, 7.391], [9.837, 1.16, 14.469], [12.847, 2.55, 4.013], [11.454, 3.528, 7.31], [0.355, 7.106, 10.55], [3.722, 6.384, 3.911], [10.369, 3.435, 9.835], [11.861, 0.827, 12.583], [10.884, 6.016, 1.833], [7.123, 9.84, 8.531], [12.786, 6.047, 7.422], [10.536, 9.999, 1.197], [13.976, 5.737, 4.754], [10.036, 12.883, 0.566], [3.934, 8.948, 5.226], [12.191, 9.941, 9.453], [4.997, 12.723, 12.239], [6.293, 7.297, 7.84], [6.392, 1.838, 8.355], [11.746, 7.334, 14.126], [12.089, 7.402, 10.894], [4.606, 13.235, 4.13], [14.011, 11.55, 10.9], [0.31, 5.913, 13.131], [0.105, 5.657, 1.829], [8.856, 5.106, 13.197], [5.921, 7.737, 13.098], [4.507, 1.198, 11.83], [4.277, 2.124, 14.403], [6.275, 3.821, 10.234], [2.496, 11.81, 2.941], [2.542, 13.876, 6.843], [0.63, 13.651, 4.082], [12.476, 13.591, 1.773], [7.752, 11.651, 13.498], [0.849, 14.671, 14.267], [0.823, 2.627, 0.525], [0.143, 8.594, 7.659], [3.789, 7.122, 11.192], [9.154, 8.065, 11.504], [3.237, 14.529, 0.981], [4.893, 13.362, 8.349]]}}, "structure_relaxed_by_dft": {"cubic_cell_side_angstrom": 14.905, "positions_angstrom": {"S": [[10.166, 12.185, 5.946], [10.171, 0.366, 7.868], [7.35, 0.759, 2.007], [0.288, 2.127, 7.459], [7.971, 12.913, 9.367], [10.144, 8.942, 8.045], [14.286, 3.602, 10.489], [1.615, 4.79, 5.572], [9.121, 2.918, 4.01], [8.553, 9.373, 4.712], [6.247, 6.145, 13.637], [6.259, 4.599, 5.912], [3.631, 1.966, 5.66], [1.544, 9.405, 13.55], [5.026, 10.581, 11.368], [3.98, 11.012, 0.866], [7.396, 14.802, 5.584], [4.205, 4.115, 2.94], [13.172, 13.735, 7.654], [5.309, 8.069, 2.605], [9.572, 5.967, 5.617], [2.882, 3.031, 9.825], [1.544, 11.863, 8.221], [2.362, 12.737, 11.968], [8.37, 12.343, 3.192], [10.83, 13.802, 11.222], [0.51, 0.266, 10.802]], "Sb": [[10.692, 9.705, 5.798], [8.658, 3.754, 6.393], [2.179, 3.013, 3.902], [5.635, 2.702, 4.438], [3.744, 8.519, 0.681], [1.646, 2.242, 11.774], [10.817, 12.966, 8.394], [0.965, 4.208, 8.652], [7.502, 12.28, 5.518], [2.039, 10.391, 11.304], [9.049, 0.463, 3.795], [8.671, 0.332, 9.846], [14.514, 11.95, 6.629], [7.484, 7.086, 5.078], [6.611, 13.336, 1.803], [13.744, 1.419, 9.357]], "Te": [[10.022, 10.785, 11.679], [13.116, 13.962, 4.136], [4.845, 10.772, 8.72], [0.504, 11.129, 14.9], [1.121, 7.827, 2.914], [11.803, 7.072, 3.344], [2.942, 5.604, 13.384], [12.252, 2.475, 2.091], [12.969, 11.096, 13.494], [13.496, 8.734, 1.864], [8.119, 2.853, 12.565], [8.389, 5.371, 9.155], [8.012, 6.567, 1.873], [8.083, 9.107, 0.822], [11.634, 4.99, 12.325], [2.987, 7.704, 7.872], [9.97, 1.459, 14.131], [13.506, 2.289, 4.523], [11.651, 3.478, 7.573], [0.411, 7.05, 10.786], [3.879, 7.113, 4.302], [10.215, 3.297, 10.047], [12.01, 0.608, 12.453], [10.586, 5.807, 1.172], [7.74, 9.866, 8.434], [13.157, 5.913, 7.456], [11.202, 10.982, 1.423], [14.261, 5.229, 4.707], [9.732, 13.073, 0.112], [3.391, 9.498, 5.709], [12.512, 10.21, 9.528], [4.799, 12.782, 12.268], [6.491, 7.463, 7.857], [6.492, 1.764, 8.283], [12.136, 7.503, 13.638], [12.379, 7.403, 10.711], [4.831, 13.393, 4.116], [14.287, 11.775, 11.041], [0.187, 6.042, 13.513], [0.703, 5.241, 1.878], [8.892, 5.705, 13.022], [6.16, 8.48, 13.71], [4.282, 1.123, 12.519], [4.129, 2.364, 0.063], [6.04, 3.978, 9.874], [2.836, 11.798, 2.877], [2.503, 14.058, 7.832], [1.03, 13.939, 5.206], [13.068, 13.156, 1.502], [7.96, 11.782, 13.385], [0.603, 0.107, 14.836], [14.35, 2.618, 0.251], [0.28, 8.41, 8.017], [3.493, 7.057, 11.056], [8.926, 8.211, 11.435], [2.925, 0.282, 1.464], [5.372, 13.44, 8.54]]}}, "run_times": ["melt and quench on a learned NEP in LAMMPS, and an anneal on PET-MAD-S 1.6, 6 runs (100 atoms): 1,236 to 1,284 s each on 4 vCPUs (AMD EPYC).", "r²SCAN+rVV10 relaxation in VASP, 6 runs (100 atoms): 1,027 to 3,633 s each on 16 vCPUs (AMD EPYC, Intel Xeon).", "a step, with no result, 4 runs: 103 to 204 s each on 16 vCPUs (AMD EPYC, Intel Xeon).", "r²SCAN+rVV10 elastic constants in VASP, 4 runs (100 atoms): 1,627 to 2,316 s each on 16 vCPUs (AMD EPYC).", "HSE06 levels in VASP, 4 runs (100 atoms): 158 to 346 s each on 16 vCPUs (AMD EPYC, Intel Xeon).", "r²SCAN optical spectrum in VASP, 4 runs (100 atoms): 575 to 1,432 s each on 16 vCPUs (AMD EPYC, Intel Xeon).", "r²SCAN+rVV10 elastic constants in VASP, with no result, 2 runs: 213 to 403 s each on 16 vCPUs (AMD EPYC, Intel Xeon)."]}